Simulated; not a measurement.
{"formula": "Ga3AsSe3", "space_group": "Cm", "property": "electronic permittivity and Born charges", "method": {"name": "HSE06 perturbation theory, with the ions held, on the structure from r²SCAN+rVV10", "program": "dft", "known_error": "In our tests of HSE06 on 19 crystals without moments, the electronic permittivity was typically 2% from the measured one, and at worst 35% too low."}, "notes": ["The indices and the reflectance, at normal incidence, hold well below the gap and above the vibrations, and the polarisability is by Clausius and Mossotti's relation. A single permittivity is a mean over directions, and the single index and the reflectance follow from the mean electronic permittivity. The principal indices are listed lowest first, and the birefringence is their spread.", "Tensors have x along a and y in the plane of a and b, and a Born tensor is that of the atom at its site's listed position, with a row for each direction of the field. An element's sites are numbered in the structure's order.", "The structure's stability wasn't tested in HSE06."], "caution": "Some of these results are doubtful; see the notes after them.", "structure": {"cell": {"a": 12.975, "b": 3.88, "c": 6.787, "beta": 99.2}, "sites": [["Ga", "2a", 0, 0, 0], ["Ga", "2a", 0.2313, 0, 0.7664], ["Ga", "2a", 0.4937, 0, 0.5056], ["As", "2a", 0.4231, 0, 0.8157], ["Se", "2a", 0.1821, 0, 0.0816], ["Se", "2a", 0.6821, 0, 0.5427], ["Se", "2a", 0.9213, 0, 0.3095]], "relaxed_in": "r²SCAN+rVV10", "starting_structure": "a calculated one, made by putting other elements into a structure from the Materials Project or the Crystallography Open Database and relaxing it with the learned potential PET-OMat"}, "values": {"electronic_permittivity": 7.54, "refractive_index": 2.75, "principal_refractive_indices": [2.719, 2.749, 2.771], "birefringence": 0.052, "reflectance_below_the_gap": 0.217, "electronic_polarisability_Å3_per_formula_unit": 27.6, "electronic_permittivity_tensor": [[7.48, 0, -0.08], [0, 7.68, 0], [-0.08, 0, 7.47]], "born_charges_e": [{"site": "Ga1", "mean": 2.41, "tensor": [[2.14, 0, 0.53], [0, 2.53, 0], [-0.5, 0, 2.57]]}, {"site": "Ga2", "mean": 2.54, "tensor": [[2.93, 0, -0.17], [0, 2.68, 0], [-0.07, 0, 2.0]]}, {"site": "Ga3", "mean": 2.48, "tensor": [[2.25, 0, -0.58], [0, 2.64, 0], [0.42, 0, 2.54]]}, {"site": "As", "mean": -1.82, "tensor": [[-1.65, 0, -0.05], [0, -2.06, 0], [0.06, 0, -1.77]]}, {"site": "Se1", "mean": -1.65, "tensor": [[-2.57, 0, 0.17], [0, -0.84, 0], [0.32, 0, -1.54]]}, {"site": "Se2", "mean": -1.91, "tensor": [[-2.18, 0, -0.34], [0, -2.45, 0], [-0.61, 0, -1.1]]}, {"site": "Se3", "mean": -2.04, "tensor": [[-0.92, 0, 0.45], [0, -2.5, 0], [0.37, 0, -2.71]]}]}, "ground_state": {"method": "r²SCAN+rVV10", "program": "dft", "energy_above_hull_meV_per_atom": 10, "magnetic_order": "none"}, "notes_on_the_results": {"notes": ["Those differ slightly, which adds to the error of any difference between the runs, and can by itself fail a check.", "The field's first k-mesh was too coarse, so HSE06's response is from a finer one.", "Where the gap without exact exchange is narrow or closed, as it is here, HSE06's electronic permittivity can be far off.", "The remaining notes are on the crystal's structure and ground state.", "At its size, the gap in r²SCAN+rVV10 is typically 20 to 40% too narrow, by our tests, and can be under half the real one."]}, "run_times": {"this_property": ["HSE06 single point (7 atoms, 60 k-points): 14 s on 16 vCPUs (AMD EPYC).", "HSE06 DFPT permittivity and Born charges with their ground state (7 atoms, 60 k-points): 18 min on 16 vCPUs (Intel Xeon).", "r²SCAN DFPT permittivity and Born charges with their ground state (7 atoms, 60 k-points): 62 s on 16 vCPUs (AMD EPYC).", "r²SCAN DFPT permittivity and Born charges with their ground state (7 atoms, 128 k-points, 363-point k-mesh for the density and further k-points of its own for the field's response): 86 s on 16 vCPUs (AMD EPYC).", "HSE06 DFPT permittivity and Born charges with their ground state (7 atoms, 225 k-points, further k-points of its own for the field's response): 12 min on 32 vCPUs (Intel Xeon).", "Together these used 12 vCPU-hours."]}}